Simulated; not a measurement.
{"formula": "Cs2PaI8", "space_group": "C2/m", "property": "electric field gradients and quadrupole couplings", "method": {"name": "r²SCAN+rVV10", "program": "dft", "known_error": "In our tests on 74 crystals, none a known magnet or with a U, 83 quadrupole couplings lay typically 10% from the measured ones, but small ones can be far off, and in four salts with nearly degenerate d orbitals Fe's Mössbauer splittings were mostly 1.6 to 3 times too large."}, "notes": ["The gradients are for atoms at rest. Vzz is the tensor's principal value of largest size. A coupling is the size of eQVzz/h, for the isotope's tabulated quadrupole moment Q (Stone, IAEA, INDC(NDS)-0833, 2021). A site's number counts its element's sites in the structure's order.", "Spin–orbit coupling is left out, which can move the gradients at and beside Pa and I. In our tests it moved some heavy elements' by next to nothing, and Bi's in Bi₂Se₃ by over half.", "The remaining notes are on the crystal's structure and ground state.", "Few compounds of Pa have been made, so a missing competing phase is likelier than usual.", "Without a U, r²SCAN+rVV10 can turn an insulating oxide or halide with moments into a metal.", "r²SCAN+rVV10 can give a metal moments that are too large, or that the real one lacks, and can choose the wrong order."], "caution": "Some of these results are doubtful; see the notes after them.", "structure": {"cell": {"a": 16.093, "b": 11.704, "c": 6.638, "beta": 105.71}, "sites": [["Cs", "4i", 0.2904, 0, 0.9353], ["Pa", "2a", 0, 0, 0], ["I", "4i", 0.1597, 0, 0.3523], ["I", "4i", 0.4877, 0, 0.7361], ["I", "8j", 0.0798, 0.1793, 0.8045]], "relaxed_in": "r²SCAN+rVV10", "starting_structure": "a calculated one from the Alexandria database"}, "values": {"sites": {"Cs": {"Vzz_1e21_V_per_m2": -8.35, "asymmetry": 0.67, "isotope": "133Cs", "quadrupole_coupling_size_MHz": 0.693, "highest_NQR_line_MHz": 0.141}, "Pa": {"Vzz_1e21_V_per_m2": null}, "I1": {"Vzz_1e21_V_per_m2": 16.3, "asymmetry": 0.2, "Vzz_axis": "towards a neighbouring Pa", "isotope": "127I", "quadrupole_coupling_size_MHz": 271, "highest_NQR_line_MHz": 80.7}, "I2": {"Vzz_1e21_V_per_m2": 68.7, "asymmetry": 0.16, "Vzz_axis": "along c (towards a neighbouring I)", "isotope": "127I", "quadrupole_coupling_size_MHz": 1143, "highest_NQR_line_MHz": 341}, "I3": {"Vzz_1e21_V_per_m2": 13.9, "asymmetry": 0.19, "Vzz_axis": "towards a neighbouring Pa", "isotope": "127I", "quadrupole_coupling_size_MHz": 231, "highest_NQR_line_MHz": 68.9}}}, "ground_state": {"method": "r²SCAN+rVV10", "program": "dft", "energy_above_hull_meV_per_atom": 103, "magnetic_order": "ferromagnetic", "kind_of_order_is_decided_in_this_method": false}, "notes_on_the_results": {"notes": ["The run for the nuclei lost most of the crystal's weak moments, so its values aren't those of the magnetic state.", "In 10²¹ V/m², Vzz comes out as +11.1 (asymmetry 0.20) at Pa. That isn't given as a value, since the f shell may be partly filled, and this calculation can't be relied on for which of its orbitals are filled.", "At I2, a coarser mesh of k-points changes the gradient by 11%.", "By Löwdin's projections, I1's p orbital along the axis of Vzz holds 1.62 electrons, and the two across it 1.78 each on average; I2's p orbital along the axis of Vzz holds 1.42 electrons, and the two across it 1.89 each on average; I3's p orbital along the axis of Vzz holds 1.63 electrons, and the two across it 1.76 each on average. These counts move charge from anions to cations, so they compare only between sites with like neighbours, and to about 0.03 electron. In our tests such counts followed large changes of a gradient, but not always those of about 10%.", "At Cs, a coarser mesh of k-points may change the gradient by up to a quarter, or by 0.04 × 10²¹ V/m² where it is small.", "The remaining notes are on the crystal's structure and ground state.", "The crystal's strongest bonds, judged by their lengths, formed layers before its relaxation, and now form a three-dimensional network.", "The magnetic order is undecided, since no order with opposed spins was tried."]}, "run_times": {"this_property": ["r²SCAN+rVV10 single point with electric field gradients, 2 runs (11 atoms, spin-polarised): 2.0 min (144 k-points) and 4.9 min (320 k-points) on 16 vCPUs (Intel Xeon).", "r²SCAN+rVV10 single point (11 atoms, 144 k-points, spin-polarised): 2.5 min on 16 vCPUs (Intel Xeon).", "Together these used 2.5 vCPU-hours."]}}